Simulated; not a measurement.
{"formula": "BiCuO2", "space_group": "C2/m", "property": "dielectric response", "method": {"name": "r²SCAN perturbation theory, at 0 K", "program": "dft", "known_error": "In our tests of r²SCAN on salts of Pb or Bi, without spin–orbit coupling, the static permittivity was typically 17% from the measured one and up to 68% (12 crystals), and no electronic permittivity under 10 was compared with a measurement."}, "notes": ["Our six compounds of Cu had electronic permittivities 15 to 38% too high.", "The indices and the reflectance, at normal incidence, hold well below the gap and above the vibrations, and the polarisability is by Clausius and Mossotti's relation. A single permittivity is a mean over directions, and the single index and the reflectance follow from the mean electronic permittivity. The principal indices are listed lowest first, and the birefringence is their spread.", "Tensors have x along a and y in the plane of a and b, and a Born tensor is that of the atom at its site's listed position, with a row for each direction of the field. An element's sites are numbered in the structure's order.", "The listed frequencies are harmonic, at Γ and transverse, with each degenerate set given once. Stability away from Γ wasn't calculated.", "The remaining notes are on the crystal's structure and ground state.", "r²SCAN binds monovalent Cu in oxides too weakly against divalent Cu and the metal, by about 0.1 eV for each Cu atom in our test against measurement. So it makes Cu₂O unstable against CuO and Cu, though the real one is stable.", "r²SCAN puts Cu's and Ag's filled d levels too high, so such a compound's gap is typically 0.8 to 1.5 eV too narrow, and can close.", "With spin–orbit coupling a gap in r²SCAN is usually too narrow, so it needn't be nearer the real one than the gap without."], "caution": "Some of these results are doubtful; see the notes after them.", "values": {"static_permittivity": 26.7, "electronic_permittivity": 5.95, "ionic_permittivity": 20.7, "refractive_index": 2.44, "principal_refractive_indices": [2.34, 2.422, 2.553], "birefringence": 0.213, "reflectance_below_the_gap": 0.175, "electronic_polarisability_Å3_per_formula_unit": 10.2, "static_permittivity_tensor": [[7.59, 0, -0.56], [0, 53.0, 0], [-0.56, 0, 19.5]], "electronic_permittivity_tensor": [[5.48, 0, 0.05], [0, 6.52, 0], [0.05, 0, 5.86]], "born_charges_e": [{"site": "Bi", "mean": 4.24, "tensor": [[2.67, 0, -0.03], [0, 5.52, 0], [-0.12, 0, 4.52]]}, {"site": "Cu1", "mean": 0.33, "tensor": [[0.99, 0, 0.81], [0, -0.4, 0], [0.92, 0, 0.39]]}, {"site": "Cu2", "mean": 0.39, "tensor": [[1.3, 0, -0.16], [0, -0.01, 0], [-0.14, 0, -0.12]]}, {"site": "O1", "mean": -2.3, "tensor": [[-1.82, 0, -0.47], [0, -3.02, 0], [-0.74, 0, -2.05]]}, {"site": "O2", "mean": -2.3, "tensor": [[-2.0, 0, 0.17], [0, -2.29, 0], [0.47, 0, -2.6]]}], "infrared_active_frequencies_cm-1": [70, 76, 104, 105, 181, 215, 229, 232, 367, 429, 647, 662], "permittivity_that_each_adds": [12.0, 2.06, 0.47, 0.86, 0.12, 1.03, 2.73, 0.34, 0.32, 0.54, 0.08, 0.23], "other_optical_frequencies_cm-1": [52, 80, 131, 193, 231, 334, 343, 618, 657], "highest_polar_longitudinal_frequency_cm-1": 706}, "structure": {"cell": {"a": 11.408, "b": 3.594, "c": 6.799, "beta": 99.35}, "sites": [["Bi", "4i", 0.2442, 0, 0.7363], ["Cu", "2a", 0, 0, 0], ["Cu", "2d", 0, 0.5, 0.5], ["O", "4i", 0.1515, 0, 0.1294], ["O", "4i", 0.3415, 0, 0.4897]], "relaxed_in": "r²SCAN", "starting_structure": "a calculated one from the Alexandria database"}, "ground_state": {"method": "r²SCAN", "program": "dft", "energy_above_hull_meV_per_atom": 100, "magnetic_order": "none"}, "notes_on_the_results": {"notes": ["The k-mesh may be coarse for the vibrations. It wasn't refined further, since a small error in their forces would change the static permittivity by under 4%.", "Of the 20.7 that the ions add to the mean permittivity, 12.0 comes from the vibration at 70 cm⁻¹ (kinetic energy 61% Cu, 29% Bi and 10% O), 2.73 from that at 229 cm⁻¹ (80% O and 19% Cu) and 2.06 from that at 76 cm⁻¹ (76% Cu, 13% Bi and 11% O). The polar vibrations' mean frequency, weighted by what each adds and taken over inverse squares, is 83 cm⁻¹.", "The lowest optical vibration's kinetic energy is 99% Bi, and the highest one's 80% O and 19% Cu.", "With so narrow a gap the electronic permittivity can be far off.", "The structure's symmetry forbids piezoelectricity.", "The remaining notes are on the crystal's structure and ground state.", "Another structure of this formula, one from the Materials Project in space group P2_1/m, lies 51 meV per atom below the crystal."]}, "run_times": {"this_property": ["r²SCAN DFPT Γ-point phonons, permittivity and Born charges with their ground state (8 atoms, 120 k-points, further k-points of its own for the field's response): 37 s on 16 vCPUs (AMD EPYC)."]}}